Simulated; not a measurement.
{"formula": "SrFeF5", "space_group": "C2/c", "property": "orbital make-up of the electronic states", "method": {"name": "r²SCAN+U (U = 2.5 eV on Fe), with Löwdin's projections of the states", "program": "our DFT code", "known_error": "In our tests on eleven compounds of Cr to Ni, VASP's U, which acts on other orbitals than our DFT code's, gave the d states 1 to 9 points more of the valence edge, in one made the lowest empty state another band's, and moved the d states' centre up by up to 0.4 eV and the anion's p down by up to 0.6 in the five where those were compared, while another choice of orbitals often changes a share by 10 to 60% of itself."}, "notes": ["Our DFT code projects the states on free atoms' orbitals, made orthogonal by Löwdin's method, and our own script averages over energy, so counts and shares are approximate.", "A shell's centre is the mean energy of the middle 80% of its filled states, over all its element's atoms, and its marks are the means around their 10% and 90% points. Its count includes its share of the bonds, so a formally empty shell has one too.", "What a shell has below the lowest energy that is counted, as in the 2s bands of N, O and F, is left out, so its count can be short.", "Energies are from the valence-band top, and states are counted down to −12 eV. A shell may have gaps between its marks, so its centre is a mean and needn't be a level. Weight in a distant band can pull a mark far out, and the centre too.", "The U lowers the filled states of the shell that it acts on and raises the empty ones, so these figures depend on its size.", "The shares of the highest filled and the lowest empty state are means over any states that are degenerate with them. Those within 0.3 eV can differ, since a flatter band nearby can outweigh that state.", "The rest of the states lies in shells that aren't named, such as most elements' outer s, or in no orbital, as between the atoms. Most metals' empty p shells aren't projected on, so their neighbours' counts and shares take in part of that weight.", "The empty d shell of Sr is projected on for the shares, and not for the counts.", "The d shell of Sr is wide enough to take in part of the neighbours' states, so its weight in the filled states can be too high.", "The remaining notes are on the crystal's structure and ground state.", "In our tests on five chlorides and bromides, the gap in r²SCAN with a U was up to 1.5 eV too narrow. We have tested no fluoride, whose gap may be several eV too narrow.", "r²SCAN+U can choose the wrong magnetic order, or give one to a crystal that really has none."], "values": {"filled_shells": {"Fe 3d": {"electrons_per_atom": 5.5, "centre_eV": -5.17, "lower_mark_eV": -6.4, "upper_mark_eV": -1.3}, "F 2p": {"electrons_per_atom": 5.7, "centre_eV": -2.13, "lower_mark_eV": -4.0, "upper_mark_eV": -1.0}}, "shares_within_0.3_eV_of_the_valence_band_top_percent": {"F 2p": 69, "Fe 3d": 27, "Sr 4d": 1, "the rest": 3}, "shares_within_0.3_eV_of_the_conduction_band_bottom_percent": {"Fe 3d": 92, "F 2p": 7}, "shares_of_the_highest_filled_state_percent": {"F 2p": 70, "Fe 3d": 26, "Sr 4d": 1, "the rest": 3}, "shares_of_the_lowest_empty_state_percent": {"Fe 3d": 94, "F 2p": 5}}, "structure": {"cell": {"a": 9.372, "b": 6.726, "c": 7.866, "beta": 114.91}, "sites": [["Sr", "4e", 0, 0.4533, 0.25], ["Fe", "4a", 0, 0, 0], ["F", "4e", 0, 0.064, 0.25], ["F", "8f", 0.0113, 0.2866, 0.9729], ["F", "8f", 0.2209, 0.0184, 0.613]], "relaxed_in": "r²SCAN+U (U = 2.5 eV on Fe)", "starting_structure": "a calculated one from the Alexandria database"}, "ground_state": {"method": "r²SCAN+U", "program": "our DFT code", "energy_above_hull_meV_per_atom": 32, "magnetic_order": "antiferromagnetic"}, "notes_on_the_results": {"notes": ["The remaining notes are on the crystal's structure and ground state.", "The crystal lies 32 meV per atom above another structure of this formula, a measured one (COD 1525539) in space group P2_1/c."]}, "run_times": {"this_property": ["Our DFT code, r²SCAN+U single point with density of states, 2 runs (14 atoms, 100 k-points, 968-point k-mesh for the density of states, spin-polarised): 1.9 min each on 16 vCPUs (AMD EPYC).", "Of these, the runs added for the analysis of the shells (methods run: r²SCAN+U) used 31 vCPU-minutes.", "Of these, the runs added for the analysis of the band edges (methods run: r²SCAN+U) used 30 vCPU-minutes.", "A calculation may also rest on runs that weren't added for it."]}}